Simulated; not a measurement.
{"formula": "Pb", "space_group": "Im-3m", "property": "orbital make-up of the electronic states", "method": {"name": "r²SCAN, with Löwdin's projections of the states", "program": "our DFT code", "known_error": "In our tests on 61 crystals, our DFT code and VASP agreed within 0.05 eV on a centre and 1 point on a share nine times in ten, but another choice of orbitals often changes a share by 10 to 60% of itself, and typically moves a centre by 0.1 eV, or by 0.3 for an early metal's d and 0.7 for a metal's p."}, "notes": ["Our DFT code projects the states on free atoms' orbitals, made orthogonal by Löwdin's method, and our own script averages over energy, so counts and shares are approximate.", "A shell's centre is the mean energy of the middle 80% of its filled states, over all its element's atoms, and its marks are the means around their 10% and 90% points. Its count includes its share of the bonds, so a formally empty shell has one too.", "Energies are from the Fermi level, and states are counted down to −17 eV. A shell may have gaps between its marks, so its centre is a mean and needn't be a level. Weight in a distant band can pull a mark far out, and the centre too.", "Densities of states are of both spins, and are converged to about 5%, except beside narrow peaks and in dips. Those at the Fermi level are averaged over about 0.1 eV, so beside a steep edge they take in its tail.", "The rest of the states lies in shells that aren't named, such as most elements' outer s, or in no orbital, as between the atoms.", "These states are calculated without spin–orbit coupling, which would split Pb 6p."], "structure": {"cell": {"a": 3.957}, "sites": [["Pb", "2a", 0, 0, 0]], "relaxed_in": "r²SCAN", "starting_structure": "a calculated one from the Materials Project"}, "values": {"filled_shells": {"Pb 6s": {"electrons_per_atom": 1.8, "centre_eV": -8.24, "lower_mark_eV": -10.6, "upper_mark_eV": -3.8}, "Pb 6p": {"electrons_per_atom": 2.1, "centre_eV": -2.7, "lower_mark_eV": -9.0, "upper_mark_eV": -0.4}}, "states_at_the_fermi_level_per_eV_per_atom": 0.58, "mean_states_per_eV_per_atom_in_ranges_from_the_fermi_level": {"−1.5 to 0 eV": 0.52, "−0.3 to 0 eV": 0.58, "0 to 0.3 eV": 0.58, "0 to 1.5 eV": 0.59}, "shares_at_the_fermi_level_percent": {"Pb 6p": 89, "Pb 6s": 9, "the rest": 2}, "states_at_the_fermi_level_per_eV_per_atom_of_its_element": {"Pb 6s": 0.053, "Pb 6p": 0.51}}, "ground_state": {"method": "r²SCAN", "program": "our DFT code", "energy_above_hull_meV_per_atom": 42, "magnetic_order": "none"}, "notes_on_the_results": {"notes": ["Within 1.5 eV of the Fermi level the density of states, per eV and atom and averaged over about 0.1 eV, is highest (0.60) at +1.45 eV. Within 1.5 eV of the Fermi level it is lowest (0.47) at −1.45 eV.", "The remaining notes are on the crystal's structure and ground state.", "The crystal lies 42 meV per atom above another structure of this formula, a measured one (COD 1531228) in space group Fm-3m."]}, "run_times": {"this_property": ["Our DFT code, r²SCAN single point with density of states (1 atom, 13×13×13 k-mesh, 23×23×23 k-mesh for the density of states): 4 s on 4 vCPUs (AMD EPYC)."]}}